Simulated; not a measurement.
{"formula": "YVFe11", "space_group": "Imm2", "property": "Bader charges", "method": {"name": "r²SCAN, with Bader's analysis of the density", "program": "our DFT code", "known_error": "In our tests on over 100 crystals, our DFT code's and VASP's mean charges of an element differed by 0.01 e in the median, and by about 0.3 e at most, in perchlorates, where our DFT code's match a calculation with all the electrons."}, "notes": ["Sites are numbered by element in the order of the structure's list, and are given only where an element's atoms differ by 0.05 e or more.", "A Bader charge is not an oxidation state: in a salt it's usually smaller, and in an alloy it also counts how the atoms share the space.", "Our own script averages the atoms' charges, and gives any maximum of the density on a bond between two like atoms of a non-metal or metalloid to those atoms.", "Electrons between the atoms, as in an electride, count as an atom's unless the density has a maximum there.", "The remaining notes are on the crystal's structure and ground state.", "r²SCAN puts the magnetic metals Cr, Fe and Co too low in energy beside many of their compounds, so one that has been made can seem unstable, most of all where that element is among its competing phases.", "r²SCAN can give a metal moments that are too large, or that the real one lacks, and can choose the wrong order."], "values": {"mean_charges_e": {"Y": 1.67, "V": 0.84, "Fe": -0.23}, "charges_of_unlike_sites_e": {"Fe1": -0.07, "Fe2": -0.21, "Fe3": -0.36, "Fe4": -0.24, "Fe5": 0.0, "Fe6": -0.34}, "mean_basin_volumes_Å3": {"Y": 14.3, "V": 11.3, "Fe": 13.4}}, "structure": {"cell": {"a": 4.804, "b": 8.451, "c": 8.524}, "sites": [["Y", "2a", 0, 0, 0], ["V", "2a", 0, 0, 0.3712], ["Fe", "2a", 0, 0, 0.645], ["Fe", "2b", 0, 0.5, 0.2743], ["Fe", "2b", 0, 0.5, 0.7352], ["Fe", "4d", 0, 0.288, 0.5081], ["Fe", "4d", 0, 0.3561, 0.0082], ["Fe", "8e", 0.2513, 0.2511, 0.2555]], "relaxed_in": "r²SCAN", "starting_structure": "a calculated one from the Materials Project"}, "ground_state": {"method": "r²SCAN", "program": "our DFT code", "energy_above_hull_meV_per_atom": 27, "magnetic_order": "ferrimagnetic"}, "run_times": {"this_property": ["Our DFT code, r²SCAN single point with Bader charges (13 atoms, 500 k-points, spin-polarised): 1.8 min on 16 vCPUs (AMD EPYC)."]}}